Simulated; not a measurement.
{"formula": "Sr5Al9", "space_group": "R-3m", "property": "electric field gradients and quadrupole couplings", "method": {"name": "r²SCAN", "program": "dft", "known_error": "In our tests on 74 crystals, 83 quadrupole couplings of various elements lay typically 10% from the measured ones, and within 25% four times in five, though small ones can be far off."}, "notes": ["The gradients are for atoms at rest. Vzz is the tensor's principal value of largest size. A coupling is the size of eQVzz/h, for the isotope's tabulated quadrupole moment Q (Stone, IAEA, INDC(NDS)-0833, 2021). A site's number counts its element's sites in the structure's order."], "caution": "Some of these results are doubtful; see the notes after them.", "values": {"sites": {"Sr1": {"Vzz_1e21_V_per_m2": -0.48, "asymmetry": 0.0, "isotope": "87Sr", "quadrupole_coupling_size_MHz": 3.53, "highest_NQR_line_MHz": 0.588}, "Sr2": {"Vzz_1e21_V_per_m2": 1.45, "asymmetry": 0.0, "isotope": "87Sr", "quadrupole_coupling_size_MHz": 10.7, "highest_NQR_line_MHz": 1.78}, "Sr3": {"Vzz_1e21_V_per_m2": 1.55, "asymmetry": 0.0, "isotope": "87Sr", "quadrupole_coupling_size_MHz": 11.4, "highest_NQR_line_MHz": 1.9}, "Al1": {"Vzz_1e21_V_per_m2": 0.26, "asymmetry": 0.0, "Vzz_axis": "along c", "isotope": "27Al", "quadrupole_coupling_size_MHz": 0.911, "highest_NQR_line_MHz": 0.273}, "Al2": {"Vzz_1e21_V_per_m2": -0.54, "asymmetry": 0.0, "Vzz_axis": "along c", "isotope": "27Al", "quadrupole_coupling_size_MHz": 1.92, "highest_NQR_line_MHz": 0.577}, "Al3": {"Vzz_1e21_V_per_m2": 1.45, "asymmetry": 0.44, "Vzz_axis": "at 76° to its shortest bond (to Al)", "isotope": "27Al", "quadrupole_coupling_size_MHz": 5.13, "highest_NQR_line_MHz": 1.48}}}, "structure": {"cell": {"a": 5.861, "c": 35.613}, "sites": [["Sr", "3a", 0, 0, 0], ["Sr", "6c", 0, 0, 0.1832], ["Sr", "6c", 0, 0, 0.283], ["Al", "3b", 0, 0, 0.5], ["Al", "6c", 0, 0, 0.3764], ["Al", "18h", 0.1631, 0.8369, 0.1011]], "relaxed_in": "r²SCAN", "starting_structure": "a measured one from the Crystallography Open Database"}, "ground_state": {"method": "r²SCAN", "program": "dft", "energy_above_hull_meV_per_atom": 0, "magnetic_order": "none"}, "notes_on_the_results": {"notes": ["At Al1, a coarser mesh of k-points changes the gradient by 5%.", "By Löwdin's projections, Al1's p orbital along the axis of Vzz holds 0.67 electrons, and the two across it 0.75 each on average; Al2's p orbital along the axis of Vzz holds 0.79 electrons, and the two across it 0.77 each on average; Al3's p orbital along the axis of Vzz holds 0.64 electrons, and the two across it 0.76 each on average. These counts move charge from anions to cations, so they compare only between sites with like neighbours, and to about 0.03 electron. So small an imbalance says little about the gradient.", "At Sr1, Sr2 and Sr3, a coarser mesh of k-points may change the gradient by up to a quarter, or by 0.04 × 10²¹ V/m² where it is small."]}, "run_times": {"this_property": ["r²SCAN single point with electric field gradients, 2 runs (14 atoms): 3 s (338 k-points) and 5 s (578 k-points) on 16 vCPUs (AMD EPYC).", "r²SCAN single point (14 atoms, 338 k-points): 4 s on 16 vCPUs (AMD EPYC).", "Together these used 3.2 vCPU-minutes."]}}